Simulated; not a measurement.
{"material": "amorphous Zr₅₆Hf₃₇La₇ oxynitride with 35% N", "nominal_atomic_percent": {"Hf": 13.85, "La": 2.62, "N": 21.9, "O": 40.68, "Zr": 20.96}, "how_its_cells_were_made": "The learned potential PET-MAD-S 1.6 cooled 6 melts of about 98 atoms (starting temperature 4500 K) at 98 to 99 K/ps, with its pressure corrected to DFT's, to 45% of their starting temperature, and then to 300 K in a few ps. VASP, in r²SCAN+rVV10 without spin, then relaxed each glass's atoms and volume at 0 K. Springs kept the hot anions from pairing. So fast a quench leaves more disorder than a real glass has, and the composition may really crystallise or unmix.", "cell": "Number 4 of 6. One cell's values scatter about the glass's.", "atoms_in_the_cell": {"Hf": 14, "La": 2, "N": 22, "O": 40, "Zr": 21}, "structure": {"method": "A learned potential's quench, last relaxed in r²SCAN+rVV10 by our DFT code.", "cubic_cell_side_angstrom": 10.914, "positions_angstrom": {"Hf": [[2.51, 3.46, 8.63], [8.87, 1.53, 3.13], [7.12, 4.86, 3.22], [0.54, 8.97, 10.22], [3.97, 4.92, 2.84], [1.44, 4.0, 0.86], [9.46, 6.61, 0.39], [10.79, 5.49, 8.28], [3.56, 0.33, 6.55], [6.28, 8.62, 0.48], [0.84, 0.9, 8.92], [5.83, 1.37, 0.63], [5.03, 5.15, 10.71], [6.9, 8.38, 6.27]], "La": [[3.25, 9.98, 1.14], [8.7, 3.3, 10.67]], "N": [[9.39, 4.47, 7.24], [7.18, 1.3, 9.83], [8.1, 8.74, 4.48], [1.11, 4.68, 9.77], [0.23, 5.8, 1.43], [2.6, 1.42, 8.03], [3.03, 9.19, 6.47], [5.96, 6.49, 6.95], [4.63, 0.8, 2.27], [9.91, 0.05, 2.04], [1.79, 8.13, 0.76], [6.63, 3.77, 6.87], [0.14, 9.93, 8.37], [5.52, 1.06, 7.36], [7.24, 10.33, 1.57], [10.63, 1.58, 7.44], [10.14, 0.88, 4.68], [2.39, 8.01, 8.96], [10.66, 3.0, 1.79], [3.2, 5.38, 0.93], [5.4, 9.11, 4.97], [10.62, 8.53, 3.23]], "O": [[8.98, 5.57, 9.64], [5.08, 8.78, 2.09], [0.32, 6.2, 4.21], [2.8, 6.35, 3.67], [10.04, 1.23, 10.36], [3.34, 4.02, 4.76], [2.42, 9.0, 3.53], [1.81, 0.59, 2.51], [4.16, 3.72, 7.53], [9.74, 8.83, 0.35], [4.71, 1.04, 4.91], [8.56, 4.97, 1.54], [7.58, 9.34, 9.92], [4.8, 2.89, 10.46], [8.65, 5.99, 3.97], [7.83, 9.98, 7.22], [7.5, 2.22, 1.5], [1.41, 10.71, 10.72], [5.93, 3.52, 4.28], [8.56, 7.18, 6.79], [3.66, 5.52, 9.18], [2.77, 3.28, 2.36], [6.64, 4.5, 9.51], [5.73, 4.8, 1.69], [5.37, 7.13, 10.29], [10.9, 7.06, 9.72], [8.32, 1.64, 6.35], [5.17, 10.41, 10.57], [1.67, 2.35, 10.55], [1.33, 4.24, 7.19], [7.26, 0.8, 4.03], [0.5, 6.73, 6.71], [3.36, 6.4, 6.28], [2.18, 0.67, 5.05], [7.81, 7.53, 1.34], [0.4, 3.76, 4.64], [5.46, 8.93, 7.91], [8.65, 3.42, 3.93], [10.85, 9.32, 5.73], [5.47, 5.94, 4.06]], "Zr": [[9.65, 10.87, 6.63], [6.51, 1.97, 5.6], [7.62, 5.4, 7.8], [5.75, 2.77, 8.52], [0.42, 1.19, 1.11], [1.27, 7.39, 2.6], [4.21, 7.36, 8.08], [3.73, 8.07, 4.82], [3.24, 1.7, 3.59], [10.18, 4.7, 3.08], [9.99, 2.9, 6.06], [6.4, 10.56, 8.64], [8.58, 10.76, 0.04], [5.07, 4.86, 5.93], [9.71, 7.46, 5.08], [1.72, 5.18, 5.39], [8.76, 9.03, 2.58], [2.1, 6.49, 10.38], [1.28, 8.58, 7.26], [0.57, 10.44, 3.94], [5.87, 10.34, 3.38]]}}, "density": {"method": "The volume that VASP's r²SCAN+rVV10 gave after the learned potential's quench.", "known_error": "It was 4% from the measured density (root mean square) in 45 oxide glasses and dense films.", "g_per_cm3": 7.21}, "thermal_conductivity": {"method": "Calculated by the harmonic theory of Allen and Feldman, in r²SCAN+rVV10 without spin, by our plane-wave PAW DFT code. That relaxed the cell's atoms again at its volume, to 0.003 eV/Å, and found its force constants by perturbation theory, at 500 eV and Γ. They were interpolated to 4×4×4 wavevectors, with the long-ranged forces of the Born charges. A mode's diffusivity sums its couplings to the others by the heat flux, and we gave that sum's delta function a Gaussian's standard deviation of 1.1 meV, which is four spacings of the lower half of the modes. The modes have Bose–Einstein statistics, and the structure is frozen at every temperature. Anharmonicity, the long free paths of sound waves, any electrons' heat and a film's interfaces are left out.", "known_error": "It usually reads low, and it failed its check on films. For about 55 bulk oxide glasses at room temperature, it gave a median 0.8 of the measured value, and 0.65 to 1.1 for eight in ten. About a quarter of those were measured as diffusivities, which we multiplied by our own heat capacities. For 19 oxide and nitride films the median was 0.8 too, but that range was 0.5 to 1.6, and it predicted the changes between one laboratory's films no better than assuming none. In–Zn and In–Ga–Zn oxides read 0.45 to 0.75, and no oxide of Hf or Zr could be checked. Other temperatures are nearly unchecked, and the cold values can be much lower still, as Si₃N₄'s was at 100 K.", "cautions": ["Some of these results are doubtful; see the notes after them."], "at_300_k_w_per_m_k": 0.895, "along_x_y_and_z_at_300_k_w_per_m_k": [0.928, 0.849, 0.907], "by_temperature_w_per_m_k": {"100 K": 0.45, "150 K": 0.619, "200 K": 0.743, "250 K": 0.832, "300 K": 0.895, "400 K": 0.972, "500 K": 1.01, "600 K": 1.04}, "notes_on_the_results": {"cautions": ["In this cell, some interpolated modes away from Γ are imaginary, and are left out.", "In this cell, halving or doubling the Gaussian changes the value at 100 K by 13%."]}}, "dielectric_response": {"method": "Perturbation theory in r²SCAN+rVV10 by our DFT code, on a shifted 2×2×2 mesh, with the ions' part from the harmonic modes at Γ. One soft mode can dominate that part in a cell.", "known_error": "These weren't themselves checked against measurements. In 356 oxide cells both constants were a median 2% above those of a method in VASP, whose static constant erred by about 25% against measured oxides. That one was 1.6 to 1.8 times too high for five of nine films with much La or Zr, and only 0.4 to 0.6 of the four highest measured constants, those of Nb₂O₅, SrTa₂O₆, LaLuO₃ and a bismuth borate.", "electronic_dielectric_constant": 5.77, "static_dielectric_constant": 26.5, "mean_born_charges_e": {"Hf": 4.94, "La": 4.19, "N": -3.38, "O": -2.71, "Zr": 5.02}}, "run_times": ["r²SCAN+rVV10 relaxation, perturbation theory with a field and Allen–Feldman sums in our DFT code (99 atoms): 769 s on 16 vCPUs (AMD EPYC)."]}